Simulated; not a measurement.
{"formula": "InP", "space_group": "F-43m", "property": "relaxed structure and ground state", "method": {"name": "r²SCAN", "program": "VASP 6.6.1", "in_general": "The crystal is relaxed with density functional theory in VASP, a plane-wave PAW code, using r²SCAN, a meta-GGA functional, with spin. DFT starts from a learned potential's guess (PET-MAD or PET-OMat) where that lies near the starting structure, and from the starting structure too where the guess goes far. A few collinear magnetic orders are tried wherever a moment survives, and the relaxation keeps the starting symmetry unless such an order lowers it. All this is at 0 K, for perfectly ordered crystals, without zero-point energy, spin–orbit coupling, a Hubbard U or long-range dispersion forces. VASP gives the energies, forces and stresses, and our own optimiser moves the atoms and the cell, with the stress corrected for the finite cutoff."}, "values": {"volume_Å3_per_atom": 25.75, "density_g_per_cm3": 4.7, "formation_energy_eV_per_atom": -0.374, "cohesive_energy_eV_per_atom": 3.27, "band_gap_eV": 1.02, "least_direct_gap_eV": 1.02, "magnetic_order": "none"}, "structure": {"cell": {"a": 5.906}, "sites": [["In", "4a", 0, 0, 0], ["P", "4c", 0.25, 0.25, 0.25]], "relaxed_in": "r²SCAN", "starting_structure": "a measured one from the Crystallography Open Database", "before_relaxation": {"space_group": "F-43m", "cell": {"a": 5.869}, "sites": [["In", "4a", 0, 0, 0], ["P", "4c", 0.25, 0.25, 0.25]]}}, "measured": ["Measured at an unlisted temperature: a = 5.869 Å (Wyckoff, Crystal Structures, volume 1, 1963; COD 9008852). The relaxed volume is 1.9% larger."], "notes_on_the_results": {"notes": ["Relaxed InP: space group F-43m, 2 atoms in the primitive cell, 25.75 Å³ per atom, 4.70 g/cm³", "Neighbours: In has 4 P at 2.56 Å [InP₄ tetrahedron]. P has 4 In at 2.56 Å.", "Formation energy: −0.374 eV per atom, from tetragonal In (space group I4/mmm) and black P (space group Cmce; measured enthalpies start from red P or else from white P, which lies higher).", "Cohesive energy: 3.27 eV per atom, from free atoms. The elements' own are In 2.40, P 3.40. These all leave out spin–orbit coupling, which usually lowers a free atom's energy more than a bound one's, and so would probably lower the crystal's cohesive energy by up to about 0.10 eV per atom.", "Magnetism: no moments survive from a start with parallel spins.", "Band gap (r²SCAN): 1.02 eV, direct, at Γ."]}, "run_times": {"this_calculation": ["VASP, r²SCAN single point, 2 runs (2 atoms): 15 s (5×5×5 k-mesh, spin-polarised, light settings) and 15 s (7×7×7 k-mesh) on 4 vCPUs (AMD EPYC).", "The learned potential PET-OMat, finite-difference Hessian to precondition DFT's relaxation (2 atoms): 9 s on 4 vCPUs (AMD EPYC).", "VASP, r²SCAN relaxation (2 atoms, 5×5×5 k-mesh, 3 steps): 34 s on 4 vCPUs (AMD EPYC).", "VASP, r²SCAN single point with band energies (2 atoms, 6×6×6 k-mesh, bands at 53 k-points): 29 s on 4 vCPUs (AMD EPYC).", "Together these used 6.8 vCPU-minutes."]}}